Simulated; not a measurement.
{"material": "amorphous In₇₀Ge₂₄Zr₆ oxide", "nominal_atomic_percent": {"Ge": 9.06, "In": 26.42, "O": 62.26, "Zr": 2.26}, "how_its_cells_were_made": "The learned potential PET-MAD-S 1.6 cooled 6 melts of about 98 atoms (starting temperature 3400 to 3900 K) at 75 to 85 K/ps, with its pressure corrected to DFT's, to 45% of their starting temperature, and then to 300 K in a few ps. VASP, in r²SCAN+rVV10 without spin, then relaxed each glass's atoms and volume at 0 K. Springs kept the hot anions from pairing. So fast a quench leaves more disorder than a real glass has, and the composition may really crystallise or unmix.", "cell": "Number 5 of 6. One cell's values scatter about the glass's.", "atoms_in_the_cell": {"Ge": 9, "In": 26, "O": 61, "Zr": 2}, "structure": {"method": "A learned potential's quench, last relaxed in r²SCAN+rVV10 by our DFT code.", "cubic_cell_side_angstrom": 10.829, "positions_angstrom": {"Ge": [[7.9, 4.44, 10.82], [3.7, 8.86, 5.23], [5.04, 0.05, 8.35], [10.66, 1.27, 7.84], [5.7, 8.06, 1.62], [4.4, 5.76, 5.97], [9.04, 7.76, 4.54], [0.24, 5.99, 6.17], [0.08, 1.25, 2.27]], "In": [[2.36, 5.61, 8.53], [7.22, 2.33, 2.88], [9.79, 4.5, 3.19], [0.91, 3.13, 5.43], [7.81, 1.36, 9.92], [8.2, 9.57, 7.22], [0.93, 8.94, 7.59], [3.14, 6.55, 2.8], [7.49, 5.82, 6.92], [4.99, 7.85, 8.62], [10.81, 6.78, 0.3], [7.86, 7.77, 10.03], [0.83, 8.79, 3.22], [10.0, 0.18, 4.89], [4.6, 3.74, 0.92], [5.02, 3.26, 8.57], [2.22, 1.39, 9.94], [4.23, 3.13, 3.99], [6.0, 10.72, 4.79], [3.98, 0.12, 2.23], [10.21, 4.15, 8.54], [6.79, 5.47, 3.41], [2.78, 8.75, 10.76], [2.98, 0.79, 6.23], [7.65, 2.52, 6.06], [1.43, 4.02, 0.76]], "O": [[3.39, 6.98, 9.68], [9.65, 2.6, 6.94], [9.54, 5.61, 7.07], [5.9, 1.4, 9.2], [9.22, 0.49, 8.63], [6.18, 4.11, 10.41], [6.07, 5.57, 5.42], [3.04, 4.88, 1.67], [9.48, 8.3, 0.63], [2.69, 10.76, 0.53], [8.8, 3.25, 9.87], [5.39, 8.72, 4.82], [0.63, 2.45, 8.9], [9.49, 9.19, 3.56], [5.27, 6.56, 2.45], [9.28, 8.55, 8.7], [10.19, 9.75, 6.47], [0.36, 4.99, 4.71], [0.09, 5.27, 1.69], [5.99, 2.09, 4.73], [5.71, 3.87, 2.7], [2.91, 2.65, 5.42], [0.91, 2.06, 0.87], [6.83, 3.76, 7.48], [8.17, 3.69, 4.32], [10.72, 7.45, 5.03], [0.88, 8.42, 9.84], [3.82, 2.16, 2.16], [0.79, 5.2, 9.88], [4.07, 4.84, 7.47], [0.25, 2.71, 3.37], [0.87, 0.06, 3.41], [9.15, 1.02, 3.15], [6.72, 6.8, 8.46], [7.94, 0.36, 5.74], [3.68, 10.62, 4.31], [2.59, 9.58, 6.45], [8.63, 6.37, 3.58], [3.97, 9.65, 9.09], [1.06, 4.52, 7.11], [10.25, 10.81, 1.1], [1.28, 6.97, 7.24], [7.96, 7.86, 5.89], [7.74, 1.5, 1.09], [8.01, 10.12, 10.63], [0.76, 1.15, 6.24], [4.15, 8.88, 1.7], [5.04, 0.32, 6.61], [3.56, 5.21, 4.53], [6.29, 0.22, 2.72], [0.82, 10.76, 8.76], [8.08, 4.35, 1.73], [3.55, 1.39, 8.27], [7.19, 8.58, 2.3], [4.04, 7.37, 6.57], [5.94, 7.8, 10.75], [1.6, 7.7, 1.63], [3.33, 3.39, 10.09], [8.77, 5.85, 10.24], [6.39, 9.61, 8.27], [2.56, 7.99, 4.18]], "Zr": [[10.13, 9.83, 10.1], [8.19, 10.31, 1.82]]}}, "density": {"method": "The volume that VASP's r²SCAN+rVV10 gave after the learned potential's quench.", "known_error": "It was 4% from the measured density (root mean square) in 45 oxide glasses and dense films.", "g_per_cm3": 6.27}, "thermal_conductivity": {"method": "Calculated by the harmonic theory of Allen and Feldman, in r²SCAN+rVV10 without spin, by our plane-wave PAW DFT code. That relaxed the cell's atoms again at its volume, to 0.003 eV/Å, and found its force constants by perturbation theory, at 500 eV and Γ. They were interpolated to 4×4×4 wavevectors, with the long-ranged forces of the Born charges. A mode's diffusivity sums its couplings to the others by the heat flux, and we gave that sum's delta function a Gaussian's standard deviation of 1 meV, which is four spacings of the lower half of the modes. The modes have Bose–Einstein statistics, and the structure is frozen at every temperature. Anharmonicity, the long free paths of sound waves, any electrons' heat and a film's interfaces are left out.", "known_error": "It usually reads low, and it failed its check on films. For about 55 bulk oxide glasses at room temperature, it gave a median 0.8 of the measured value, and 0.65 to 1.1 for eight in ten. About a quarter of those were measured as diffusivities, which we multiplied by our own heat capacities. For 19 oxide and nitride films the median was 0.8 too, but that range was 0.5 to 1.6, and it predicted the changes between one laboratory's films no better than assuming none. In–Zn and In–Ga–Zn oxides read 0.45 to 0.75, and no oxide of Hf or Zr could be checked. Other temperatures are nearly unchecked, and the cold values can be much lower still, as Si₃N₄'s was at 100 K.", "at_300_k_w_per_m_k": 0.729, "along_x_y_and_z_at_300_k_w_per_m_k": [0.694, 0.768, 0.725], "by_temperature_w_per_m_k": {"100 K": 0.422, "150 K": 0.548, "200 K": 0.632, "250 K": 0.689, "300 K": 0.729, "400 K": 0.778, "500 K": 0.804, "600 K": 0.82}}, "dielectric_response": {"method": "Perturbation theory in r²SCAN+rVV10 by our DFT code, on a shifted 2×2×2 mesh, with the ions' part from the harmonic modes at Γ. One soft mode can dominate that part in a cell.", "known_error": "These weren't themselves checked against measurements. In 356 oxide cells both constants were a median 2% above those of a method in VASP, whose static constant erred by about 25% against measured oxides. That one was 1.6 to 1.8 times too high for five of nine films with much La or Zr, and only 0.4 to 0.6 of the four highest measured constants, those of Nb₂O₅, SrTa₂O₆, LaLuO₃ and a bismuth borate.", "electronic_dielectric_constant": 4.16, "static_dielectric_constant": 14.6, "mean_born_charges_e": {"Ge": 3.55, "In": 3.31, "O": -2.09, "Zr": 4.64}}, "run_times": ["r²SCAN+rVV10 relaxation, perturbation theory with a field and Allen–Feldman sums in our DFT code (98 atoms): 691 s on 16 vCPUs (AMD EPYC)."]}